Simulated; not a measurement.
{"formula": "BaTi4O9", "space_group": "Pmmn", "property": "relaxed structure and ground state", "method": {"name": "r²SCAN", "program": "dft", "in_general": "The crystal is relaxed with density functional theory in a plane-wave PAW code, using r²SCAN, a meta-GGA functional, with spin. DFT starts from a learned potential's guess (PET-MAD or PET-OMat) where that lies near the starting structure, and from the starting structure too where the guess goes far. A few collinear magnetic orders are tried wherever a moment survives, and the relaxation keeps the starting symmetry unless such an order lowers it. All this is at 0 K, for perfectly ordered crystals, without zero-point energy, spin–orbit coupling, a Hubbard U or long-range dispersion forces."}, "structure": {"origin_choice": 2, "cell": {"a": 3.786, "b": 14.571, "c": 6.323}, "sites": [["Ba", "2a", 0.25, 0.25, 0.2118], ["Ti", "4e", 0.25, 0.538, 0.695], ["Ti", "4e", 0.25, 0.6284, 0.248], ["O", "2b", 0.25, 0.75, 0.1604], ["O", "4e", 0.25, 0.0104, 0.3485], ["O", "4e", 0.25, 0.0994, 0.7593], ["O", "4e", 0.25, 0.5956, 0.938], ["O", "4e", 0.25, 0.6511, 0.5431]], "relaxed_in": "r²SCAN", "starting_structure": "a calculated one from the Materials Project", "before_relaxation": {"space_group": "Pmmn", "origin_choice": 2, "cell": {"a": 3.797, "b": 14.599, "c": 6.331}, "sites": [["Ba", "2a", 0.25, 0.25, 0.2123], ["Ti", "4e", 0.25, 0.5378, 0.6934], ["Ti", "4e", 0.25, 0.628, 0.2461], ["O", "2b", 0.25, 0.75, 0.1608], ["O", "4e", 0.25, 0.0104, 0.3493], ["O", "4e", 0.25, 0.0991, 0.7593], ["O", "4e", 0.25, 0.5957, 0.9381], ["O", "4e", 0.25, 0.6509, 0.5425]]}}, "values": {"volume_Å3_per_atom": 12.46, "density_g_per_cm3": 4.5, "formation_energy_eV_per_atom": -3.37, "cohesive_energy_eV_per_atom": 6.68, "band_gap_eV": 3.23, "least_direct_gap_eV": 3.47, "magnetic_order": "none"}, "notes_on_the_results": {"notes": ["Relaxed BaTi₄O₉: space group Pmmn, 28 atoms in the primitive cell, 12.46 Å³ per atom, 4.50 g/cm³", "Neighbours: Ba has 10 O (4 at 2.84, 2 at 3.02 and 4 at 3.09 Å) [4 more O at 3.60 to 3.61 Å]. Ti1 has 6 O (5 at 1.75 to 2.04 and 1 at 2.30 Å) [TiO₆ octahedron, uneven bonds, angles 78 to 107°]. Ti2 has 6 O at 1.86 to 2.12 Å [TiO₆ octahedron, uneven bonds, angles 78 to 102°]. O1 has 2 Ti at 1.86 Å (145° apart) and 2 Ba at 3.02 Å. O2 has 4 Ti (2 at 1.95, 1 at 2.12 and 1 at 2.30 Å). O3 has 3 Ti (2 at 1.94 and 1 at 2.04 Å). O4 has 2 Ti at 1.75 and 2.02 Å (165° apart) and 2 Ba at 3.09 Å. O5 has 2 Ti at 1.90 and 1.91 Å (110° apart) and 2 Ba at 2.84 Å. The shortest Ti–Ti distance is 3.10 Å, Ba–Ti 3.67 Å and Ba–Ba 3.79 Å.", "Formation energy: −3.370 eV per atom, from bcc Ba (space group Im-3m), ω-Ti (space group P6/mmm, lower in r²SCAN than its usual form) and O₂ molecules.", "Magnetism: no moments survive from a start with parallel spins.", "Band gap (r²SCAN): 3.23 eV, indirect, from the zone-boundary point k = (0.5, 0.5, 0.5) to Γ. The least direct gap is 3.47 eV, at Γ. Here k is in the reciprocal axes of the conventional cell."]}, "run_times": {"this_calculation": ["r²SCAN single point (28 atoms, 24 k-points, spin-polarised): 18 s on 4 vCPUs (AMD EPYC).", "r²SCAN single point (28 atoms, 112 k-points): 9 s on 16 vCPUs (AMD EPYC).", "r²SCAN relaxation (28 atoms, 24 k-points, 8 steps): 13 s on 16 vCPUs (AMD EPYC).", "r²SCAN single point with band energies, 2 runs (28 atoms, 24 k-points): 7 s (bands at 22 k-points) and 10 s (bands at 57 k-points) on 16 vCPUs (AMD EPYC).", "Together these used 12 vCPU-minutes."]}}